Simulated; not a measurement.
{"formula": "IrCuAg", "space_group": "P4/nmm", "property": "Mössbauer parameters", "of": {"nucleus": "193Ir"}, "method": {"name": "r²SCAN", "program": "dft", "known_error": "These runs use's own PAW data, which differ from the ground state's."}, "notes": ["Spin–orbit coupling is left out, which can move the gradients at and beside Ir. In our tests it moved some heavy elements' by next to nothing, and Bi's in Bi₂Se₃ by over half."], "values": {"sites": {"Ir": {"isomer_shift_mm_per_s": 0.1, "quadrupole_splitting_mm_per_s": -0.43, "Vzz_1e21_V_per_m2": -2.81, "asymmetry": 0, "Vzz_axis": "along c"}}}, "structure": {"origin_choice": 2, "cell": {"a": 2.748, "c": 11.389}, "sites": [["Ir", "2c", 0.25, 0.25, 0.0783], ["Cu", "2c", 0.25, 0.25, 0.7641], ["Ag", "2c", 0.25, 0.25, 0.4034]], "relaxed_in": "r²SCAN", "starting_structure": "a calculated one from the Alexandria database"}, "ground_state": {"method": "r²SCAN", "program": "dft", "energy_above_hull_meV_per_atom": 77, "magnetic_order": "none"}, "notes_on_the_results": {"notes": ["The parameters are for atoms at rest. Velocities are for the γ ray of 73 keV. The splitting has the sign of eQVzz, for the ground level's tabulated quadrupole moment Q of +751 mb (Stone, IAEA, INDC(NDS)-0833, 2021).", "By Löwdin's projections in the DFT code, Ir's d orbitals hold 7.96 electrons, and dxy + dx²−y² − (dxz + dyz)/2 − dz² is −0.13, with z along the axis of Vzz. These counts move charge from anions to cations, so they compare only between sites with like neighbours, and to about 0.03 electron. A positive imbalance makes Vzz more positive, but uneven p orbitals, which aren't counted, often outweigh it.", "The isomer shift is against Ir metal, from the density at the nucleus by a straight line that is fitted to the measured shifts of 7 sites. So few sites make the known error itself unsure, and five of them are complex ions, which we calculated in salts of our own choice."]}, "run_times": {"this_property": ["r²SCAN single point with electric field gradients (6 atoms, 4,410 k-points): 54 s on 4 vCPUs (Intel Xeon).", "r²SCAN single point with electric field gradients on a coarser k-mesh as a check (6 atoms, 2,048 k-points): 23 s on 4 vCPUs (Intel Xeon).", "r²SCAN single point (6 atoms, 972 k-points): 24 s on 4 vCPUs (Intel Xeon).", "Together these used 6.7 vCPU-minutes."]}}